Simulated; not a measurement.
{"formula": "BaSrTe2", "space_group": "R-3m", "property": "refractive index and optical absorption", "method": {"name": "r²SCAN+rVV10 by independent particles, moved to HSE06's gap, without excitons, local fields, phonons or spin–orbit coupling", "program": "dft", "known_error": "In our tests on 54 crystals with direct gaps over 1.2 eV, it missed the refractive index measured below the gap by 3% on average, while Abbe numbers were about a quarter too high, and absorption near the edge was often only half the measured."}, "notes": ["The onsets share the error of HSE06's gap. In our tests on 150 semiconductors to which it gave 1 to 4 eV, HSE06 missed the measured gap by 0.3 eV on average, and was up to about 1 eV too narrow in ionic ones.", "Coordinates of k are in the reciprocal axes of the conventional cell.", "The remaining notes are on the crystal's structure and ground state.", "The gap in r²SCAN+rVV10 is typically 20 to 30% too narrow, by our tests.", "With spin–orbit coupling a gap in r²SCAN+rVV10 is usually too narrow, so it needn't be nearer the real one than the gap without."], "caution": "Some of these results are doubtful; see the notes after them.", "values": {"refractive_index_at_long_wavelengths": 2.33, "electronic_permittivity": 5.42, "refractive_index_at_589_nm": 2.51, "refractive_index_at_589_nm_by_polarisation": {"across c": 2.51, "along c": 2.52}, "birefringence_at_long_wavelengths": 0.005, "birefringence_at_589_nm": 0.01, "abbe_number": null, "onset_of_direct_absorption_at_1_per_μm_eV": 2.93, "onset_above_band_gap_eV": 0.61, "onset_of_direct_absorption_at_10_per_μm_eV": 3.07, "direct_absorption_at_589_nm_per_μm": 0, "efficiency_of_an_ideal_solar_cell_0.5_μm_thick_by_direct_absorption_percent": 4.1}, "structure": {"cell": {"a": 4.836, "c": 23.716}, "sites": [["Ba", "3a", 0, 0, 0], ["Sr", "3b", 0, 0, 0.5], ["Te", "6c", 0, 0, 0.2457]], "relaxed_in": "r²SCAN+rVV10", "starting_structure": "a calculated one from the Alexandria database"}, "ground_state": {"method": "r²SCAN+rVV10", "program": "dft", "energy_above_hull_meV_per_atom": 7, "magnetic_order": "none"}, "notes_on_the_results": {"notes": ["Every transition is moved up by 0.43 eV, which makes the least direct gap 2.93 eV, as in HSE06. The band gap in HSE06 is 2.32 eV, and without phonons nothing is absorbed between the two.", "The transition across r²SCAN+rVV10's least direct gap, at the zone-boundary point k = (0, 0.5, 1), is allowed: its Kane energy 2|p|²/m is 1.92 eV, as a mean over polarisations (0.95 across c and 3.9 along c). Another strong transition lies only 0.03 eV higher, and isn't counted.", "The polarisations' onsets lie close together: their spread, from where one reaches 1 per μm to where all do, is 0.01 eV.", "Up to 10 eV, the mean ε₂, smoothed, has peaks of 9.0 at 5.9 eV and 1.5 at 9.7 eV.", "The mean index rises by 0.1878 from 656 to 486 nm, for an Abbe number of 8.1, which doesn't count, since with phonons the crystal would absorb some of that light across its indirect gap.", "Sunlight (AM1.5G) offers 8.6 mA/cm² above the band gap of 2.32 eV, of which a film 500 nm thick on a mirror, with no reflection at its front, absorbs 2.3 by direct transitions. With only the radiative loss of a perfect absorber with that gap, a film's efficiency would be 4.1%. With so indirect a gap a real film also absorbs with a phonon's help, as silicon does, and could be far more efficient.", "Spin–orbit coupling, which is left out, narrows the least direct gap by 0.27 eV, and may move the onsets by as much."]}, "run_times": {"this_property": ["HSE06 single point (4 atoms, 64 k-points): 6 s on 16 vCPUs (AMD EPYC).", "r²SCAN+rVV10 single point with independent-particle optics, 2 runs (4 atoms, 108 k-points): 11 s (1 k-point for the optics, 20 empty bands) and 2.1 min (38 empty bands) on 4 vCPUs (AMD EPYC).", "Together these used 11 vCPU-minutes."]}}